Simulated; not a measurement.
{"formula": "LaNi2Zn4", "space_group": "P4_2/mnm", "property": "Bader charges", "method": {"name": "r²SCAN, with Bader's analysis of the density", "program": "our DFT code", "known_error": "In our tests on over 100 crystals, our DFT code's and VASP's mean charges of an element differed by 0.01 e in the median, and by about 0.3 e at most, in perchlorates, where our DFT code's match a calculation with all the electrons."}, "notes": ["A Bader charge is not an oxidation state: in a salt it's usually smaller, and in an alloy it also counts how the atoms share the space.", "Our own script averages the atoms' charges, and gives any maximum of the density on a bond between two like atoms of a non-metal or metalloid to those atoms.", "Electrons between the atoms, as in an electride, count as an atom's unless the density has a maximum there."], "structure": {"cell": {"a": 7.333, "c": 4.088}, "sites": [["La", "2a", 0, 0, 0], ["Ni", "4f", 0.2673, 0.2673, 0], ["Zn", "8i", 0.1536, 0.5882, 0]], "relaxed_in": "r²SCAN", "starting_structure": "a calculated one from the Alexandria database"}, "values": {"mean_charges_e": {"La": 1.4, "Ni": -0.62, "Zn": -0.04}, "mean_basin_volumes_Å3": {"La": 21.1, "Ni": 15.5, "Zn": 14.4}}, "ground_state": {"method": "r²SCAN", "program": "our DFT code", "energy_above_hull_meV_per_atom": 8, "magnetic_order": "none"}, "run_times": {"this_property": ["Our DFT code, r²SCAN single point with Bader charges (14 atoms, 384 k-points): 53 s on 4 vCPUs (AMD EPYC)."]}}